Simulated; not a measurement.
{"formula": "Cu2GeTe4", "space_group": "I-42m", "property": "orbital make-up of the electronic states", "method": {"name": "r²SCAN+rVV10, with Löwdin's projections of the states", "program": "our DFT code", "known_error": "In our tests on 61 crystals, our DFT code and VASP agreed within 0.05 eV on a centre and 1 point on a share nine times in ten, but another choice of orbitals often changes a share by 10 to 60% of itself, and typically moves a centre by 0.1 eV, or by 0.3 for an early metal's d and 0.7 for a metal's p."}, "notes": ["Our DFT code projects the states on free atoms' orbitals, made orthogonal by Löwdin's method, and our own script averages over energy, so counts and shares are approximate.", "A shell's centre is the mean energy of the middle 80% of its filled states, over all its element's atoms, and its marks are the means around their 10% and 90% points. Its count includes its share of the bonds, so a formally empty shell has one too.", "Energies are from the Fermi level, and states are counted down to −12 eV, or −17 for Ge 4s, Ge 4p, Te 5s and Te 5p. A shell may have gaps between its marks, so its centre is a mean and needn't be a level. Weight in a distant band can pull a mark far out, and the centre too.", "Densities of states are of both spins, and are converged to about 5%, except beside narrow peaks and in dips. Those at the Fermi level are averaged over about 0.1 eV, so beside a steep edge they take in its tail.", "The rest of the states lies in shells that aren't named, such as most elements' outer s, or in no orbital, as between the atoms. Most metals' empty p shells aren't projected on, so their neighbours' counts and shares take in part of that weight.", "These states are calculated without spin–orbit coupling, which would split Te 5p."], "values": {"filled_shells": {"Cu 3d": {"electrons_per_atom": 9.7, "centre_eV": -2.81, "lower_mark_eV": -3.8, "upper_mark_eV": -1.5}, "Ge 4s": {"electrons_per_atom": 1.5, "centre_eV": -9.27, "lower_mark_eV": -12.7, "upper_mark_eV": -5.5}, "Ge 4p": {"electrons_per_atom": 2.5, "centre_eV": null, "lower_mark_eV": null, "upper_mark_eV": -1.5}, "Te 5s": {"electrons_per_atom": 1.8, "centre_eV": -11.26, "lower_mark_eV": -12.6, "upper_mark_eV": -6.3}, "Te 5p": {"electrons_per_atom": 4.3, "centre_eV": -2.81, "lower_mark_eV": -5.3, "upper_mark_eV": -0.6}}, "states_at_the_fermi_level_per_eV_per_atom": 0.56, "mean_states_per_eV_per_atom_in_ranges_from_the_fermi_level": {"−1.5 to 0 eV": 0.71, "−0.3 to 0 eV": 0.55, "0 to 0.3 eV": 0.62, "0 to 1.5 eV": 0.27}, "shares_at_the_fermi_level_percent": {"Te 5p": 76, "Cu 3d": 17, "Ge 4p": 2, "Te 5s": 1, "Ge 4s": 1, "the rest": 4}, "states_at_the_fermi_level_per_eV_per_atom_of_its_element": {"Cu 3d": 0.33, "Ge 4s": 0.023, "Ge 4p": 0.08, "Te 5s": 0.009, "Te 5p": 0.75}}, "structure": {"cell": {"a": 5.877, "c": 11.064}, "sites": [["Cu", "4d", 0, 0.5, 0.25], ["Ge", "2a", 0, 0, 0], ["Te", "8i", 0.2304, 0.2304, 0.3774]], "relaxed_in": "r²SCAN+rVV10", "starting_structure": "a calculated one from the Alexandria database"}, "ground_state": {"method": "r²SCAN+rVV10", "program": "our DFT code", "energy_above_hull_meV_per_atom": 51, "magnetic_order": "none"}, "notes_on_the_results": {"notes": ["Part of Ge 4p lies far down, among the s bands, which pull its lower mark down to −11.4 eV, and can pull its centre too, which comes out at −4.58 eV, so neither is given as a value.", "Within 1.5 eV of the Fermi level the density of states, per eV and atom and averaged over about 0.1 eV, is highest (0.93) at the lower end of that range. Within 1.5 eV of the Fermi level it is lowest (0.024) at +0.85 eV."]}, "run_times": {"this_property": ["Our DFT code, r²SCAN+rVV10 single point with density of states (7 atoms, 7×7×7 k-mesh, 13×13×13 k-mesh for the density of states): 29 s on 16 vCPUs (AMD EPYC)."]}}